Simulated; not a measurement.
{"formula": "TlIn2NpO8", "space_group": "Cmmm", "property": "effective masses", "method": {"name": "r²SCAN without spin–orbit coupling or phonons, as the bare bands' conductivity masses, averaged over each edge's carriers at 300 K", "program": "The DFT code and BoltzTraP2 26.3.1"}, "notes": ["A carrier's mass is the harmonic mean over directions.", "The distance to the next band is the least at one k-point, among the states within 0.1 eV of the edge.", "A density-of-states mass gives the effective density of states at 300 K, and can lie under the conductivity mass where a band isn't parabolic.", "Values are capped at 50 mₑ. A heavier mass is only rough, and the interpolation's noise can make it far too light.", "In reality an actinide's 5f bands are much changed by spin–orbit coupling and by correlation, which are left out, so the figures for any edge that is made of them are only a rough guide.", "Coordinates of k are in the reciprocal axes of the conventional cell.", "The remaining notes are on the crystal's structure and ground state.", "The ground state's two gaps alone don't show whether spin–orbit coupling has inverted the bands.", "Where empty 5f levels set the gap, that in r²SCAN can be far narrower than a hybrid functional's, and we haven't tested it against measurement.", "With spin–orbit coupling a gap in r²SCAN is usually too narrow, unless the bands are inverted, so it needn't be nearer the real one than the gap without."], "caution": "Some of these results are doubtful; see the notes after them.", "structure": {"cell": {"a": 6.789, "b": 7.071, "c": 6.829}, "sites": [["Tl", "2a", 0, 0, 0], ["In", "4l", 0, 0.5, 0.2473], ["Np", "2d", 0, 0, 0.5], ["O", "4g", 0.3058, 0, 0], ["O", "4h", 0.3003, 0, 0.5], ["O", "8n", 0, 0.1936, 0.2857]], "relaxed_in": "r²SCAN", "starting_structure": "a calculated one from the Alexandria database"}, "values": {"electron_mass_mₑ": "over 50", "electron_masses_by_direction_mₑ": {"along b": 48, "along a": "over 50", "along c": "over 50"}, "electron_density_of_states_mass_mₑ": 28, "effective_density_of_conduction_states_at_300_K_per_cm3": 3.8e+21, "conduction_bottom_at": "zone-boundary point k = (0, 1, 0)", "distance_to_the_next_conduction_band_eV": 0.43, "hole_mass_mₑ": 1.5, "hole_masses_by_direction_mₑ": {"along b": 1.1, "along c": 1.2, "along a": 2.9}, "hole_density_of_states_mass_mₑ": 1.5, "effective_density_of_valence_states_at_300_K_per_cm3": 4.7e+19, "valence_top_at": "zone-boundary point k = (0, 0, 0.5)", "distance_to_the_next_valence_band_eV": 0.07}, "ground_state": {"method": "r²SCAN", "program": "dft", "energy_above_hull_meV_per_atom": 64, "magnetic_order": "none"}, "notes_on_the_results": {"notes": ["Electrons, whose edge lies at the zone-boundary point k = (0, 1, 0): 47.9 mₑ along b, 100 along a and 370 along c, with a harmonic mean of 91. Their density-of-states mass, with all bands and valleys, is 28.3 mₑ. At the edge's own wavevector, the next band lies 0.98 eV higher. Among the states within 0.1 eV of the edge, that vertical distance falls to about 0.43 eV.", "With spin–orbit coupling the conduction bottom is at Γ, so the electrons' masses may differ from these.", "The gap of these bands, 0.98 eV, is well under HSE06's with spin–orbit coupling, 2.12, so their edges may be other states than the real ones, or have other shapes."], "on_the_method": {"known_error": "We have no test on bands as narrow as its electrons', whose masses depend strongly on the functional, and whose real carriers often hop as small polarons."}}, "run_times": {"this_property": ["r²SCAN single point with band energies (12 atoms, 150 k-points, bands at 63 k-points): 16 s on 4 vCPUs (AMD EPYC).", "r²SCAN single point with band energies, 4 runs (12 atoms, 150 k-points): from 8 s (bands at 320 k-points) to 14 s (bands at 193 k-points) on 16 vCPUs, summing to 41 s.", "BoltzTraP2, band interpolation and Boltzmann transport (12 atoms, 6 bands, 437 irreducible k-points): 6 s on 4 vCPUs (AMD EPYC).", "Together these used 12 vCPU-minutes."]}}